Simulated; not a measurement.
{"formula": "GeSi15", "space_group": "P1", "property": "Bader charges", "method": {"name": "r²SCAN, with Bader's analysis of the density", "program": "our DFT code", "known_error": "In our tests on over 100 crystals, our DFT code's and VASP's mean charges of an element differed by 0.01 e in the median, and by about 0.3 e at most, in perchlorates, where our DFT code's match a calculation with all the electrons."}, "notes": ["Sites are numbered by element in the order of the structure's list, and are given only where an element's atoms differ by 0.05 e or more.", "A Bader charge is not an oxidation state: in a salt it's usually smaller, and in an alloy it also counts how the atoms share the space.", "Our own script averages the atoms' charges, and gives any maximum of the density on a bond between two like atoms of a non-metal or metalloid to those atoms."], "structure": {"cell": {"a": 8.628, "b": 9.451, "c": 9.45, "alpha": 70.53, "beta": 68.59, "gamma": 68.58}, "sites": [["Ge", "1a", 0, 0, 0], ["Ge", "1a", 0.2509, 0.3141, 0.8117], ["Si", "1a", 0.0006, 0.7513, 0.7488], ["Si", "1a", 0.0007, 0.0014, 0.7457], ["Si", "1a", 0.0007, 0.7504, 0.4994], ["Si", "1a", 0.25, 0.0633, 0.3113], ["Si", "1a", 0.2501, 0.3132, 0.5586], ["Si", "1a", 0.2512, 0.0629, 0.5605], ["Si", "1a", 0.2506, 0.5631, 0.0625], ["Si", "1a", 0.2512, 0.5674, 0.8116], ["Si", "1a", 0.2509, 0.8128, 0.3128], ["Si", "1a", 0.254, 0.8108, 0.0634], ["Si", "1a", 0.5003, 0.1252, 0.1252], ["Si", "1a", 0.5004, 0.3755, 0.124], ["Si", "1a", 0.5001, 0.6249, 0.3754], ["Si", "1a", 0.5, 0.3757, 0.3737], ["Si", "1a", 0.5008, 0.8763, 0.6247], ["Si", "1a", 0.5016, 0.6266, 0.6242], ["Si", "1a", 0.5016, 0.875, 0.8746], ["Si", "1a", 0.504, 0.1233, 0.8754], ["Si", "1a", 0.7469, 0.9364, 0.1905], ["Si", "1a", 0.7496, 0.4391, 0.9369], ["Si", "1a", 0.7494, 0.1887, 0.4371], ["Si", "1a", 0.7493, 0.6875, 0.1875], ["Si", "1a", 0.7506, 0.9382, 0.438], ["Si", "1a", 0.7506, 0.1888, 0.6863], ["Si", "1a", 0.7508, 0.4383, 0.6869], ["Si", "1a", 0.7511, 0.6883, 0.9367], ["Si", "1a", 0.997, 0.2532, 0.0022], ["Si", "1a", 0.9994, 0.2514, 0.2508], ["Si", "1a", 1, 0.5011, 0.4987], ["Si", "1a", 0.9998, 0.5014, 0.2493]], "relaxed_in": "r²SCAN", "starting_structure": "a calculated one from the Open Quantum Materials Database"}, "values": {"mean_charges_e": {"Ge": -0.39, "Si": 0.03}, "charges_of_unlike_sites_e": {"Si1": 0.01, "Si2": 0.08, "Si3": 0.0, "Si4": 0.0, "Si5": 0.08, "Si6": 0.01, "Si7": 0.01, "Si8": 0.08, "Si9": 0.01, "Si10": 0.08, "Si11": 0.01, "Si12": 0.0, "Si13": 0.0, "Si14": 0.01, "Si15": 0.0, "Si16": 0.01, "Si17": 0.01, "Si18": 0.08, "Si19": 0.08, "Si20": 0.01, "Si21": 0.0, "Si22": 0.01, "Si23": 0.01, "Si24": 0.01, "Si25": 0.0, "Si26": 0.0, "Si27": 0.17, "Si28": 0.01, "Si29": 0.01, "Si30": 0.0}, "mean_basin_volumes_Å3": {"Ge": 23.1, "Si": 20.1}}, "ground_state": {"method": "r²SCAN", "program": "our DFT code", "energy_above_hull_meV_per_atom": 2, "magnetic_order": "none"}, "notes_on_the_results": {"notes": ["The remaining notes are on the crystal's structure and ground state.", "At its size, the gap in r²SCAN is typically 20 to 40% too narrow, by our tests, and can be under half the real one."]}, "run_times": {"this_property": ["Our DFT code, r²SCAN single point with Bader charges (32 atoms, 80 k-points): 35 s on 16 vCPUs (AMD EPYC)."]}}